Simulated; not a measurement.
{"formula": "Ca2Pd3CuAs4", "space_group": "P-4m2", "property": "electric field gradients and quadrupole couplings", "method": {"name": "r²SCAN", "program": "dft", "known_error": "In our tests on 74 crystals, 83 quadrupole couplings of various elements lay typically 10% from the measured ones, and within 25% four times in five, though small ones can be far off."}, "notes": ["The gradients are for atoms at rest. Vzz is the tensor's principal value of largest size. A coupling is the size of eQVzz/h, for the isotope's tabulated quadrupole moment Q (Stone, IAEA, INDC(NDS)-0833, 2021). A site's number counts its element's sites in the structure's order."], "caution": "Some of these results are doubtful; see the notes after them.", "structure": {"cell": {"a": 4.274, "c": 10.301}, "sites": [["Ca", "2g", 0, 0.5, 0.244], ["Pd", "1a", 0, 0, 0], ["Pd", "2g", 0, 0.5, 0.6296], ["Cu", "1b", 0.5, 0.5, 0], ["As", "1c", 0.5, 0.5, 0.5], ["As", "1d", 0, 0, 0.5], ["As", "2g", 0, 0.5, 0.8674]], "relaxed_in": "r²SCAN", "starting_structure": "a calculated one from the Alexandria database"}, "values": {"sites": {"Ca": {"Vzz_1e21_V_per_m2": 0.72, "asymmetry": 0.29, "isotope": "43Ca", "quadrupole_coupling_size_MHz": 0.713, "highest_NQR_line_MHz": 0.152}, "Pd1": {"Vzz_1e21_V_per_m2": null}, "Pd2": {"Vzz_1e21_V_per_m2": null}, "Cu": {"Vzz_1e21_V_per_m2": 0.32, "asymmetry": 0.0, "Vzz_axis": "along c", "isotope": "63Cu", "quadrupole_coupling_size_MHz": 1.68, "highest_NQR_line_MHz": 0.838}, "As1": {"Vzz_1e21_V_per_m2": -11.5, "asymmetry": 0.0, "isotope": "75As", "quadrupole_coupling_size_MHz": 86.6, "highest_NQR_line_MHz": 43.3}, "As2": {"Vzz_1e21_V_per_m2": -11.1, "asymmetry": 0.0, "isotope": "75As", "quadrupole_coupling_size_MHz": 83.4, "highest_NQR_line_MHz": 41.7}, "As3": {"Vzz_1e21_V_per_m2": -0.87, "asymmetry": 0.85, "isotope": "75As", "quadrupole_coupling_size_MHz": 6.53, "highest_NQR_line_MHz": 3.64}}}, "ground_state": {"method": "r²SCAN", "program": "dft", "energy_above_hull_meV_per_atom": 50, "magnetic_order": "none"}, "notes_on_the_results": {"notes": ["In 10²¹ V/m², Vzz comes out as +0.64 (asymmetry 0.00) at Pd1 and −4.18 (asymmetry 0.18) at Pd2. That isn't given as a value, since it's what is left of large parts that cancel, on which our codes have disagreed.", "By Löwdin's projections, Cu's d orbitals hold 9.74 electrons, and dxy + dx²−y² − (dxz + dyz)/2 − dz² is +0.01, with z along the axis of Vzz. These counts move charge from anions to cations, so they compare only between sites with like neighbours, and to about 0.03 electron. A positive imbalance makes Vzz more positive, but uneven p orbitals, which aren't counted, often outweigh it.", "At Ca, As1, As2 and As3, a coarser mesh of k-points may change the gradient by up to a quarter, or by 0.04 × 10²¹ V/m² where it is small.", "Where the asymmetry is near 1, Vzz's sign and axis say little."]}, "run_times": {"this_property": ["r²SCAN single point with electric field gradients (10 atoms, 2,250 k-points): 40 s on 16 vCPUs (AMD EPYC).", "r²SCAN single point with electric field gradients (10 atoms, 968 k-points): 74 s on 4 vCPUs (AMD EPYC).", "r²SCAN single point (10 atoms, 486 k-points): 52 s on 4 vCPUs (AMD EPYC).", "Together these used 19 vCPU-minutes."]}}